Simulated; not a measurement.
{"formula": "PbYGaCl6", "space_group": "P4_2nm", "property": "effective masses", "method": {"name": "r²SCAN+rVV10 without spin–orbit coupling or phonons, as the bare bands' conductivity masses, averaged over each edge's carriers at 300 K", "program": "The DFT code and BoltzTraP2 26.3.1", "known_error": "Without spin–orbit coupling, masses in compounds of Tl, Pb, Bi, Po or At can be far off, and in our tests on two lead chalcogenides were about four times the measured ones or more."}, "notes": ["A carrier's mass is the harmonic mean over directions.", "The distance to the next band is the least at one k-point, among the states within 0.1 eV of the edge.", "Spin–orbit coupling on its heavy atoms can change the masses markedly.", "Coordinates of k are in the reciprocal axes of the conventional cell.", "The remaining notes are on the crystal's structure and ground state.", "The gap of a halide in r²SCAN+rVV10 is typically 25 to 35% too narrow, by our tests.", "With spin–orbit coupling a gap in r²SCAN+rVV10 is usually too narrow, so it needn't be nearer the real one than the gap without."], "caution": "Some of these results are doubtful; see the notes after them.", "values": {"electron_mass_mₑ": 1.0, "electron_masses_by_direction_mₑ": {"in the ab plane": 0.74, "along c": 4.4}, "electron_density_of_states_mass_mₑ": 2.5, "effective_density_of_conduction_states_at_300_K_per_cm3": 1e+20, "conduction_bottom_at": "Γ", "distance_to_the_next_conduction_band_eV": 0.0, "hole_mass_mₑ": 2.5, "hole_masses_by_direction_mₑ": {"in the ab plane": 4.4, "along c": 1.3}, "hole_density_of_states_mass_mₑ": 2.5, "effective_density_of_valence_states_at_300_K_per_cm3": 1e+20, "valence_top_at": "Γ", "distance_to_the_next_valence_band_eV": 0.09}, "structure": {"cell": {"a": 6.611, "c": 12.743}, "sites": [["Pb", "2a", 0, 0, 0], ["Y", "2a", 0, 0, 0.3344], ["Ga", "2a", 0, 0, 0.667], ["Cl", "4c", 0.1881, 0.1881, 0.1793], ["Cl", "4c", 0.1927, 0.1927, 0.4866], ["Cl", "4c", 0.2181, 0.2181, 0.8385]], "relaxed_in": "r²SCAN+rVV10", "starting_structure": "a calculated one from the Alexandria database"}, "ground_state": {"method": "r²SCAN+rVV10", "program": "dft", "energy_above_hull_meV_per_atom": 94, "magnetic_order": "none"}, "notes_on_the_results": {"notes": ["With spin–orbit coupling the conduction bottom is at a point near k = (0.38, 0.13, 0.5), so the electrons' masses may differ from these."]}, "run_times": {"this_property": ["r²SCAN+rVV10 single point with band energies, 6 runs (18 atoms, 16 k-points): from 5 s (bands at 18 k-points) to 47 s (bands at 255 k-points) on 16 vCPUs, summing to 3.0 min.", "BoltzTraP2, band interpolation and Boltzmann transport (18 atoms, 6 bands, 530 irreducible k-points): 7 s on 4 vCPUs (AMD EPYC).", "Together these used 49 vCPU-minutes."]}}